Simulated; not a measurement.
{"series": "WOCl4*, on the clean faces of conductors", "what_changes": "the face", "about": "These values are gathered from the members' own records, and the series may have further members that aren't given here. A pair of members is compared in the methods that have both. The methods disagree on it if two put it in opposite orders, each by more than any stated margin, and it's otherwise too close to tell if one is within that margin. Signs are counted likewise. A percentage is null where the mean size is within the margin. Agreement between methods doesn't show that they're right.", "quantities": [{"quantity": "the energy of WOCl4(g) → WOCl4*, in eV", "methods_and_checks": ["Plane-wave PAW DFT. rev-vdW-DF2 made the structures and vibrations, from starts that learned potentials proposed, and r²SCAN+rVV10, optB88-vdW and RPBE are single points on those structures. optB88-vdW is close kin to rev-vdW-DF2, so their agreement shows little, and RPBE has no dispersion, so it binds large fragments too weakly. A star marks what is adsorbed. Each fragment is alone in its cell on a clean face, where a film that grows is crowded and rough. Energies are electronic, with no zero-point energy unless they say so. Against 9 binding energies of H, O and small molecules on Ru, Rh and Ir, derived from measurements, the mean absolute error was 0.33 eV (29% of the mean size) in rev-vdW-DF2, 0.49 (43%) in r²SCAN+rVV10, 0.33 (29%) in optB88-vdW and 0.29 (25%) in RPBE. In rev-vdW-DF2, all of them were too strong. RPBE's error is mostly that of NH₃ and two alkanes, which it binds too weakly or not at all. In rev-vdW-DF2, 7 differences between them of over 0.2 eV (0.61 on average) were 25% off, and 100% had the right sign. So rev-vdW-DF2 missed our pass mark (0.2 eV and 25%, with differences under 50% off and 85% right in sign). Trends between faces are barely tested. No measured case had a halogen, a precursor or a large ligand, or was on Mo or a compound. In all 26 whole reactions that were checked against tabulated enthalpies (of metal halides, carbonyls and RuO₄), all four methods put the way from the gaseous precursor to the film too far uphill, by a mean 1.6 to 1.9 eV a molecule (47% to 57% of the mean size). Their spread doesn't show this error, and how it's shared among the steps is unknown."], "members": [{"member": "W(110)", "note": "In DFT 4 of its 5 starts didn't stay whole, and the lowest of those became WOCl* + 3 Cl*, so this minimum may be a high and short-lived one, whose energy is no guide to how strongly the face binds it.", "rev-vdW-DF2": -4.74, "r²SCAN+rVV10": -5.32, "optB88-vdW": -4.64, "RPBE": -2.7}, {"member": "tetragonal WSi₂(112)", "note": "In DFT 1 of its 5 starts didn't stay whole, and the lowest of those became WOCl2* + 2 Cl*, so this minimum may be a high and short-lived one, whose energy is no guide to how strongly the face binds it.", "rev-vdW-DF2": -2.32, "r²SCAN+rVV10": -2.55, "optB88-vdW": -2.41, "RPBE": -0.83}], "agreement": {"margin": 0.05, "all methods but RPBE": {"on_each_member's_sign": {"agree": 2, "disagree": 0}, "on_each_pair's_order": {"agree": 1, "disagree": 0}}, "all methods": {"on_each_member's_sign": {"agree": 2, "disagree": 0}, "on_each_pair's_order": {"agree": 1, "disagree": 0}}, "r²SCAN+rVV10 against rev-vdW-DF2": {"on_each_member's_sign": {"agree": 2, "disagree": 0}, "on_each_pair's_order": {"agree": 1, "disagree": 0}, "mean_difference": -0.405, "mean_absolute_difference_as_percent_of_the_mean_size": 11.5, "mean_absolute_difference_in_changes_between_members_as_percent_of_their_mean_size": 14.5}, "optB88-vdW against rev-vdW-DF2": {"on_each_member's_sign": {"agree": 2, "disagree": 0}, "on_each_pair's_order": {"agree": 1, "disagree": 0}, "mean_difference": 0.005, "mean_absolute_difference_as_percent_of_the_mean_size": 2.7, "mean_absolute_difference_in_changes_between_members_as_percent_of_their_mean_size": 7.9}, "RPBE against rev-vdW-DF2": {"on_each_member's_sign": {"agree": 2, "disagree": 0}, "on_each_pair's_order": {"agree": 1, "disagree": 0}, "mean_difference": 1.76, "mean_absolute_difference_as_percent_of_the_mean_size": 50.0, "mean_absolute_difference_in_changes_between_members_as_percent_of_their_mean_size": 22.7}}}]}